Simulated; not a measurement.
{"formula": "Na6RuF12", "space_group": "P-1", "property": "electric field gradients and quadrupole couplings", "method": {"name": "r²SCAN", "program": "dft", "known_error": "In our tests on 74 crystals, none a known magnet or with a U, 83 quadrupole couplings lay typically 10% from the measured ones, but small ones can be far off, and in four salts with nearly degenerate d orbitals Fe's Mössbauer splittings were mostly 1.6 to 3 times too large."}, "notes": ["The gradients are for atoms at rest. Vzz is the tensor's principal value of largest size. A coupling is the size of eQVzz/h, for the isotope's tabulated quadrupole moment Q (Stone, IAEA, INDC(NDS)-0833, 2021). A site's number counts its element's sites in the structure's order.", "The gradients are those of the magnetic state, whose order, uneven filling of the orbitals or slight distortion can give a site a gradient or an asymmetry that the structure's symmetry forbids. Where it makes a site's atoms differ, the largest is given. An NQR line leaves out the hyperfine field of that order, which would split it.", "The remaining notes are on the crystal's structure and ground state.", "r²SCAN can choose the wrong magnetic order, or give one to a crystal that really has none."], "caution": "Some of these results are doubtful; see the notes after them.", "values": {"sites": {"Na1": {"Vzz_1e21_V_per_m2": -1.39, "asymmetry": 0.62, "Vzz_axis": "at 28° to its shortest bond (to F)", "isotope": "23Na", "quadrupole_coupling_size_MHz": 3.49, "highest_NQR_line_MHz": 1.85}, "Na2": {"Vzz_1e21_V_per_m2": -1.57, "asymmetry": 0.91, "Vzz_axis": "along c", "isotope": "23Na", "quadrupole_coupling_size_MHz": 3.94, "highest_NQR_line_MHz": 2.22}, "Na3": {"Vzz_1e21_V_per_m2": -1.35, "asymmetry": 0.84, "Vzz_axis": "towards a neighbouring F", "isotope": "23Na", "quadrupole_coupling_size_MHz": 3.4, "highest_NQR_line_MHz": 1.89}, "Ru": {"Vzz_1e21_V_per_m2": -1.68, "asymmetry": 0.38, "isotope": "101Ru", "quadrupole_coupling_size_MHz": 18.7, "highest_NQR_line_MHz": 5.45}, "F1": {"Vzz_1e21_V_per_m2": 13.6, "asymmetry": 0.08}, "F2": {"Vzz_1e21_V_per_m2": 14.0, "asymmetry": 0.04}, "F3": {"Vzz_1e21_V_per_m2": 1.25, "asymmetry": 0.8}, "F4": {"Vzz_1e21_V_per_m2": 13.7, "asymmetry": 0.07}, "F5": {"Vzz_1e21_V_per_m2": 2.17, "asymmetry": 0.37}, "F6": {"Vzz_1e21_V_per_m2": 23.8, "asymmetry": 0.03}}}, "structure": {"cell": {"a": 6.225, "b": 6.259, "c": 6.953, "alpha": 73.63, "beta": 83.84, "gamma": 89.57}, "sites": [["Na", "2i", 0.1069, 0.3585, 0.3822], ["Na", "2i", 0.3521, 0.639, 0.8436], ["Na", "2i", 0.4642, 0.7457, 0.353], ["Ru", "1a", 0, 0, 0], ["F", "2i", 0.0188, 0.2726, 0.0591], ["F", "2i", 0.059, 0.8658, 0.2645], ["F", "2i", 0.2357, 0.5212, 0.6007], ["F", "2i", 0.2949, 0.0161, 0.9091], ["F", "2i", 0.3566, 0.5511, 0.1655], ["F", "2i", 0.4122, 0.1078, 0.4051]], "relaxed_in": "r²SCAN", "starting_structure": "a calculated one from the Alexandria database"}, "ground_state": {"method": "r²SCAN", "program": "dft", "energy_above_hull_meV_per_atom": 56, "magnetic_order": "ferromagnetic", "kind_of_order_is_decided_in_this_method": false}, "notes_on_the_results": {"notes": ["Where the asymmetry is near 1, Vzz's sign and axis say little.", "The remaining notes are on the crystal's structure and ground state.", "The crystal's relaxation began in space group R-3 with 19 atoms in the primitive cell, and didn't keep that symmetry.", "The magnetic order is undecided, since the lowest states are too close to rank with confidence.", "Without a U, the gap in r²SCAN of a compound with moments on an open d shell can be several times too narrow.", "The ground state leaves out spin–orbit coupling, which is strong on Ru, and can change or remove the moments, and with them the order and any gap."]}, "run_times": {"this_property": ["r²SCAN single point with electric field gradients (19 atoms, 150 k-points, spin-polarised): 52 s on 16 vCPUs (Intel Xeon)."]}}